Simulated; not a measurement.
{"formula": "Ba5Mo2O10", "space_group": "Cc", "property": "a calculation that gave no result", "of": {"calculation": "a slab", "settings": {"faces": 3, "most_electrons": 3000, "hybrid_electrons": 1650, "states": true, "thickness": 12, "hybrid": true}, "face": "(1 1 0)", "cut": "1 of 3"}, "method": {"name": "a slab, for the crystal as relaxed in r²SCAN+U (U = 2.7 eV on Mo)", "program": "dft"}, "notes": ["Those differ slightly, which adds to the error of any difference between the runs, and can by itself fail a check.", "The remaining notes are on the crystal's structure and ground state.", "The gap in r²SCAN+U may be too narrow, but a U on Mo or W can also open a gap in a crystal that is really a metal.", "r²SCAN+U can choose the wrong magnetic order, or give one to a crystal that really has none.", "A U can give moments to a compound with one d electron that really has none, as it does the metal SrVO₃, and VO₂, whose ions really pair."], "caution": "The crystal's structure or ground state is in some doubt; see the notes after the results.", "structure": {"cell": {"a": 6.073, "b": 10.513, "c": 17.877, "beta": 90.46}, "sites": [["Ba", "4a", 0, 0, 0], ["Ba", "4a", 0.0042, -0.0027, 0.2283], ["Ba", "4a", 0.0137, 0.3365, 0.1156], ["Ba", "4a", 0.0079, 0.3164, 0.8825], ["Ba", "4a", 0.0249, 0.3458, 0.3451], ["Mo", "4a", 0.0117, 0.333, 0.5349], ["Mo", "4a", 0.4984, 0.1658, 0.1919], ["O", "4a", 0.2181, 0.4185, 0.6145], ["O", "4a", 0.2468, 0.2428, 0.4948], ["O", "4a", 0.234, 0.2732, 0.7454], ["O", "4a", 0.2493, 0.231, 0.2424], ["O", "4a", 0.2805, 0.098, 0.1085], ["O", "4a", 0.3033, 0.2594, 0.9726], ["O", "4a", 0.431, 0.4283, 0.364], ["O", "4a", 0.4908, 0.3153, 0.1175], ["O", "4a", 0.461, 0.0068, 0.2458], ["O", "4a", 0.4877, 0.0174, 0.9799]], "relaxed_in": "r²SCAN+U (U = 2.7 eV on Mo)", "starting_structure": "a guess, made by putting other elements into another crystal's structure, and relaxing or resizing it with learned potentials"}, "ground_state": {"method": "r²SCAN+U", "program": "dft", "energy_above_hull_meV_per_atom": 30, "magnetic_order": "antiferromagnetic"}, "notes_on_the_results": {"notes": ["The slab of (1 1 0) gave no values. A run needed more time or memory than it was given.", "The remaining notes are on the crystal's structure and ground state.", "A U works against bonds between atoms of Mo or W, and favours moments in their place. In this crystal, atoms of Mo or W have moments, and their polyhedra share edges or faces. Not all such neighbours really bond. But if these do, their moments, their couplings and the gap may be false, and a form with shorter bonds may be more stable. An oxide may also seem much more stable than it is: of 36 with such moments, the U lowered the energy above the hull in 28, and by over 100 meV per atom in 11."]}, "run_times": {"this_calculation": ["The learned potential PET-OMat, first guess at the structure, which DFT may not use (68 atoms): 14 s on 4 vCPUs (AMD EPYC).", "The learned potential PET-OMat, screening and relaxations of candidate slabs, 5 runs: from 8 s (at most 96 atoms) to 7.5 min (at most 200 atoms, 3 faces) on 16 vCPUs (AMD EPYC), summing to 20 min.", "r²SCAN+U single point, 14 runs (spin-polarised): from 36 s (68 atoms, 2 k-points, cell with vacuum) to 21 min (204 atoms, 4 k-points, cell with vacuum) on 16 vCPUs, summing to 62 min.", "r²SCAN+U single point, 6 runs (spin-polarised): from 4.6 min (68 atoms, 216 k-points) to 65 min (204 atoms, 20 k-points, cell with vacuum) on 32 vCPUs, summing to 3.4 h.", "r²SCAN+U relaxation in a fixed cell, 8 runs (spin-polarised): from 1.9 min (68 atoms, 3 k-points, cell with vacuum, 9 steps) to 7.2 min (68 atoms, 3 k-points, cell with vacuum, 21 steps) on 16 vCPUs, summing to 35 min.", "r²SCAN+U relaxation in a fixed cell (136 atoms, 12 k-points, spin-polarised, cell with vacuum, 10 steps): 13 min on 32 vCPUs (AMD EPYC).", "r²SCAN+U single point with band energies, 4 runs (spin-polarised): from 18 s (68 atoms, 6 k-points, bands at 1 k-point) to 15 min (136 atoms, 15 k-points, bands at 17 k-points, cell with vacuum) on 16 vCPUs (AMD EPYC), summing to 40 min.", "r²SCAN+U single point, 2 runs (spin-polarised, cell with vacuum): 24 min (136 atoms, 8 k-points) and 2.9 h (204 atoms, 4 k-points) on 32 vCPUs.", "r²SCAN+U single point, with its SCF unconverged, 3 runs (204 atoms, 4 k-points, spin-polarised, cell with vacuum): 40 min to 2.0 h each on 32 vCPUs, summing to 3.9 h.", "r²SCAN+U single point, out of memory, 2 runs (204 atoms, 4 k-points, spin-polarised, cell with vacuum): 22 s each on 32 vCPUs.", "HSE06 single point with band energies (68 atoms, 4 k-points, bands at 1 k-point, spin-polarised): 2.6 min on 32 vCPUs (AMD EPYC).", "PBEsol+U single point, 2 runs (68 atoms, 4 k-points, spin-polarised): 38 to 58 s each on 4 vCPUs (AMD EPYC).", "PBEsol+U search for the lowest filling of the orbitals (68 atoms, 4 k-points, spin-polarised, light settings): 3.3 min on 16 vCPUs (AMD EPYC).", "HSE06 single point with band energies (68 atoms, 4 k-points, bands at 1 k-point, spin-polarised): 12 min on 32 vCPUs (AMD EPYC).", "HSE06 single point, 2 runs (68 atoms, 2 k-points, spin-polarised, cell with vacuum): 26 to 33 min each on 32 vCPUs (AMD EPYC).", "Together these used 427 vCPU-hours."]}}